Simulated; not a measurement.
{"formula": "NaTl2TiF6", "space_group": "I4/mmm", "property": "relaxed structure and formation energy", "method": {"name": "r²SCAN+U (U = 1.4 eV on Ti)", "program": "our DFT code", "known_error": "On oxides and halides with a U in our tests, it missed measured formation enthalpies by 0.03 eV per atom and volumes by 1% on average. Its competing phases and elements may have used any of our builds. Put on one zero, their energies agreed within 0.13 meV per atom in nine of ten, but about one magnetic run in fifty ended in another state."}, "notes": ["The values with spin–orbit coupling rest on a further run, with no atom moved and the spins started along c. All the others leave it out. In our tests on six compounds, our DFT code and VASP differed by 0.01 eV per atom on average in the coupling's effect on the formation energy.", "The hull is built from a list of measured and predicted phases of these elements, in the same method. Most of those were relaxed by a learned potential and then loosely by DFT, which in a few left the potential's cell as it was.", "The energies of the metals with a U, and of O₂, F₂ and Cl₂, each have a shift that is fitted to measured formation enthalpies.", "In our tests on fluorides of Cr and Co, the method favoured the metal's higher valence by about 0.2 eV per metal atom, which bears on the energy above the hull.", "A label such as F1 counts that element's sites, in the structure's order.", "The formation energy is relative to bcc Na, hcp Tl, Ti's fitted energy and F₂'s fitted energy.", "Our list of phases has no other structure of this formula, so none was compared.", "In our tests on five chlorides and bromides, the gap in r²SCAN with a U was up to 1.5 eV too narrow. We have tested no fluoride, whose gap may be several eV too narrow.", "With spin–orbit coupling a gap in r²SCAN+U is usually too narrow, so it needn't be nearer the real one than the gap without.", "r²SCAN+U can choose the wrong magnetic order, or give one to a crystal that really has none.", "A U can give moments to a compound with one d electron that really has none, as it does the metal SrVO₃, and VO₂, whose ions really pair.", "With a U, an order of the d orbitals can distort a crystal far more than it really does."], "caution": "Some of these results are doubtful; see the notes after them.", "values": {"formation_energy_eV_per_atom": -2.91, "energy_above_hull_meV_per_atom": 0, "band_gap_eV": 1.7, "gap_is_direct": false, "least_direct_gap_eV": 1.78, "density_g_per_cm3": 6.38, "volume_Å3_per_atom": 15.44, "magnetic_order": "ferromagnetic", "kind_of_order_is_decided_in_this_method": false, "net_moment_μB_per_formula_unit": 1.0, "formation_energy_with_spin_orbit_eV_per_atom": -2.869, "band_gap_with_spin_orbit_eV": 1.48, "dimensions_of_bonding": 3, "is_polar": false, "nearest_neighbours_Å": {"Ti–F": 1.93, "Na–F": 2.26, "Tl–F": 3.0}, "neighbours": {"Na": "6 F (2 at 2.26 and 4 at 2.28 Å) [NaF₆ octahedron]", "Tl": "12 F (8 at 3.00 and 4 at 3.04 Å) [TlF₁₂ cuboctahedron]", "Ti": "6 F (2 at 1.93 and 4 at 2.01 Å) [TiF₆ octahedron]", "F1": "1 Ti at 1.93 Å, 1 Na at 2.26 Å and 4 Tl at 3.04 Å", "F2": "1 Ti at 2.01 Å, 1 Na at 2.28 Å and 4 Tl at 3.00 Å"}, "shortest_distances_of_other_pairs_Å": {"Na–Tl": 3.69, "Tl–Ti": 3.69}, "lowest_mixture_of_other_formulas": [{"formula": "Na2TiF6", "space_group": "P321", "share_of_atoms": 0.45, "formation_energy_eV_per_atom": -3.446, "structure_is_from": "the Materials Project"}, {"formula": "Tl2TiF6", "space_group": "P-3m1", "share_of_atoms": 0.45, "formation_energy_eV_per_atom": -2.98, "structure_is_from": "the Materials Project"}, {"formula": "Tl", "share_of_atoms": 0.1}], "energy_above_that_mixture_meV_per_atom": -18}, "structure": {"cell": {"a": 6.068, "c": 8.387}, "sites": [["Na", "2a", 0, 0, 0], ["Tl", "4d", 0, 0.5, 0.25], ["Ti", "2b", 0, 0, 0.5], ["F", "4e", 0, 0, 0.2698], ["F", "8h", 0.2655, 0.2655, 0]], "relaxed_in": "r²SCAN+U (U = 1.4 eV on Ti)", "before_relaxation": {"source": "a calculated one from the Open Quantum Materials Database", "space_group": "I4/m", "cell": {"a": 5.813, "c": 8.513}, "sites": [["Na", "2a", 0, 0, 0], ["Tl", "4d", 0, 0.5, 0.25], ["Ti", "2b", 0, 0, 0.5], ["F", "4e", 0, 0, 0.2642], ["F", "8h", 0.2486, 0.2771, 0]]}}, "notes_on_the_results": {"notes": ["DFT reaches this structure both by itself and after a learned potential has taken the relaxation's first steps. No distortion of lower symmetry was looked for, except any that an order of spins or orbitals brings, so the crystal may be unstable against one.", "The lowest orders that were compared lie within 1 meV per magnetic atom of each other, so in this method the crystal would order only below about 10 K, if at all, unless other pairs of spins couple more strongly.", "The crystal's relaxation began in space group I4/m with 10 atoms in the primitive cell, and ended within 0.03 Å of the higher symmetry of space group I4/mmm.", "Through its 6 F, Na shares faces with 8 Tl, and corners with 6 Ti. Through its 12 F, Tl shares faces with 4 Na, 6 Tl and 4 Ti, and corners with 12 Tl. Through its 6 F, Ti shares faces with 8 Tl, and corners with 6 Na.", "The magnetic order is undecided, since the lowest states are too close to rank with confidence.", "Occupations of the d shells' natural orbitals, out of 1 for each spin, with U = 1.4 eV on Ti: Ti, majority 0.99, 0.20, 0.16, 0.10 × 2 and minority 0.18, 0.16, 0.09 × 2, 0.07.", "The electrons with a U may settle in several states, and this is the lowest that a search found in this cell. The orbitals with a U have less symmetry than the starting structure, and the atoms were free to follow.", "The band gap is indirect, from the zone-boundary point k = (0.5, 0.5, 0) to the zone-boundary point k = (0, 0, 1). Both edges of the gap belong to the majority spin. The least direct gap within one spin lies at the zone-boundary point k = (0, 0, 1). Here k is in the reciprocal axes of the conventional cell."]}, "run_times": {"relaxation_and_ground_state": ["The learned potential PET-MAD, first guess at the structure, which DFT may not use (10 atoms): 11 s on 4 vCPUs (Intel Xeon).", "Our DFT code, r²SCAN+U single point, 2 runs (10 atoms, 4×4×4 k-mesh, spin-polarised): 19 to 20 s each on 4 vCPUs (Intel Xeon).", "Our DFT code, r²SCAN+U search for the lowest filling of the orbitals, 5 runs (10 atoms, 16 k-points, spin-polarised, light settings): 24 s to 2.6 min each on 4 vCPUs (Intel Xeon), summing to 7.1 min.", "Our DFT code, r²SCAN+U single point, 18 runs: from 6 s (10 atoms, 48 k-points, light settings) to 25 s (10 atoms, 4×4×4 k-mesh, spin-polarised) on 4 vCPUs (Intel Xeon), summing to 4.8 min.", "Our DFT code, r²SCAN+U single point (20 atoms, 24 k-points, spin-polarised, light settings): 20 s on 16 vCPUs (Intel Xeon).", "Our DFT code, r²SCAN+U relaxation, 2 runs (10 atoms, 4×4×4 k-mesh, spin-polarised): 43 s (6 steps) and 2.9 min (22 steps) on 4 vCPUs (Intel Xeon).", "Our DFT code, r²SCAN+U relaxation, 5 runs (spin-polarised): from 5 s (10 atoms, 48 k-points, 2 steps) to 45 s (20 atoms, 32 k-points, 11 steps) on 16 vCPUs (Intel Xeon), summing to 2.2 min.", "Our DFT code, r²SCAN+U single point with band energies, 2 runs (10 atoms, 252 k-points, spin-polarised): 13 s (bands at 135 k-points) and 16 s (bands at 66 k-points) on 16 vCPUs (Intel Xeon).", "Our DFT code, r²SCAN+U single point with band energies (10 atoms, 48 k-points, bands at 12 k-points, spin-polarised): 15 s on 4 vCPUs (Intel Xeon).", "Our DFT code, r²SCAN+U+SOC single point with band energies, 2 runs (10 atoms, 48 k-points): 8 s (bands at 12 k-points) and 18 s (with a search for the band edges over many further k-points) on 16 vCPUs (Intel Xeon).", "Together these used 2.0 vCPU-hours."]}}